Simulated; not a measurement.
{"formula": "Y2AgSe", "space_group": "Cmcm", "property": "orbital make-up of the electronic states", "method": {"name": "r²SCAN, with Löwdin's projections of the states", "program": "our DFT code", "known_error": "In our tests on 61 crystals, our DFT code and VASP agreed within 0.05 eV on a centre and 1 point on a share nine times in ten, but another choice of orbitals often changes a share by 10 to 60% of itself, and typically moves a centre by 0.1 eV, or by 0.3 for an early metal's d and 0.7 for a metal's p."}, "notes": ["Our DFT code projects the states on free atoms' orbitals, made orthogonal by Löwdin's method, and our own script averages over energy, so counts and shares are approximate.", "A shell's centre is the mean energy of the middle 80% of its filled states, over all its element's atoms, and its marks are the means around their 10% and 90% points. Its count includes its share of the bonds, so a formally empty shell has one too.", "Energies are from the Fermi level, and states are counted down to −12 eV, or −17 for Y 4d and Se 4p. A shell may have gaps between its marks, so its centre is a mean and needn't be a level. Weight in a distant band can pull a mark far out, and the centre too.", "Densities of states are of both spins, and are converged to about 5%, except beside narrow peaks and in dips. Those at the Fermi level are averaged over about 0.1 eV, so beside a steep edge they take in its tail.", "The rest of the states lies in shells that aren't named, such as most elements' outer s, or in no orbital, as between the atoms. Most metals' empty p shells aren't projected on, so their neighbours' counts and shares take in part of that weight.", "The d shell of Y is wide enough to take in part of the neighbours' states, so its weight in the filled states and at the Fermi level can be too high.", "These states are calculated without spin–orbit coupling, which would split Se 4p."], "structure": {"cell": {"a": 4.06, "b": 23.256, "c": 4.156}, "sites": [["Y", "4c", 0, 0.07, 0.25], ["Y", "4c", 0, 0.3173, 0.25], ["Ag", "4c", 0, 0.4576, 0.25], ["Se", "4c", 0, 0.1936, 0.25]], "relaxed_in": "r²SCAN", "starting_structure": "a calculated one from the Alexandria database"}, "values": {"filled_shells": {"Y 4d": {"electrons_per_atom": 2.1, "centre_eV": -2.55, "lower_mark_eV": -7.3, "upper_mark_eV": -0.3}, "Ag 4d": {"electrons_per_atom": 9.7, "centre_eV": -5.38, "lower_mark_eV": -5.9, "upper_mark_eV": -4.7}, "Se 4p": {"electrons_per_atom": 4.6, "centre_eV": -4.9, "lower_mark_eV": -6.0, "upper_mark_eV": -3.9}}, "states_at_the_fermi_level_per_eV_per_atom": 0.5, "mean_states_per_eV_per_atom_in_ranges_from_the_fermi_level": {"−1.5 to 0 eV": 0.47, "−0.3 to 0 eV": 0.51, "0 to 0.3 eV": 0.49, "0 to 1.5 eV": 0.7}, "shares_at_the_fermi_level_percent": {"Y 4d": 75, "Se 4p": 3, "Ag 4d": 3, "the rest": 19}, "states_at_the_fermi_level_per_eV_per_atom_of_its_element": {"Y 4d": 0.75, "Ag 4d": 0.051, "Se 4p": 0.065}}, "ground_state": {"method": "r²SCAN", "program": "our DFT code", "energy_above_hull_meV_per_atom": 0, "magnetic_order": "none"}, "notes_on_the_results": {"notes": ["Within 1.5 eV of the Fermi level the density of states, per eV and atom and averaged over about 0.1 eV, is highest (0.90) at −0.60 eV. Within 1.5 eV of the Fermi level it is lowest (0.12) at the lower end of that range."]}, "run_times": {"this_property": ["Our DFT code, r²SCAN single point with density of states (8 atoms, 9×9×9 k-mesh, 4,624-point k-mesh for the density of states): 64 s on 16 vCPUs (AMD EPYC)."]}}